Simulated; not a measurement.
{"formula": "InMoO4", "space_group": "Cmmm", "property": "Raman spectrum", "method": {"name": "harmonic modes at Γ, from force constants by displacements in r²SCAN+U", "program": "The DFT code, with our own scripts for the modes and their symmetries", "known_error": "In our tests on 11 magnets with a gap, ten of them with a U, half of 62 measured Raman lines were met within 1.2%, and nine in ten within 3.8%."}, "notes": ["Only a few kinds of bond are examined in naming a mode's motion, so it may also stretch others.", "Scattering by magnons is left out.", "The remaining notes are on the crystal's structure and ground state.", "The gap in r²SCAN+U may be too narrow, but a U on Mo or W can also open a gap in a crystal that is really a metal.", "r²SCAN+U can choose the wrong magnetic order, or give one to a crystal that really has none.", "A U can give moments to a compound with one d electron that really has none, as it does the metal SrVO₃, and VO₂, whose ions really pair."], "caution": "Some of these results are doubtful; see the notes after them.", "values": {"lines_allowed_by_symmetry": 6, "strongest_line_cm-1": null, "strongest_line_percent_of_area": null, "strongest_line_efficiency_1e-9_per_cm_per_sr": null, "total_efficiency_1e-9_per_cm_per_sr": null, "lines": [{"frequency_cm-1": 125, "symmetry": "B1g", "kinetic_energy_and_motion": "O 100%"}, {"frequency_cm-1": 393, "symmetry": "B1g", "kinetic_energy_and_motion": "O 100%"}, {"frequency_cm-1": 420, "symmetry": "B2g", "kinetic_energy_and_motion": "O 100%"}, {"frequency_cm-1": 490, "symmetry": "B3g", "kinetic_energy_and_motion": "O 100%; stretches Mo–O"}, {"frequency_cm-1": 582, "symmetry": "Ag", "kinetic_energy_and_motion": "O 100%; stretches Mo–O"}, {"frequency_cm-1": 801, "symmetry": "Ag", "kinetic_energy_and_motion": "O 100%; stretches Mo–O"}], "optical_modes_by_where_symmetry_allows_them": {"Raman": "2Ag + 2B1g + B2g + B3g", "infrared": "3B1u + 3B2u + 3B3u"}}, "structure": {"cell": {"a": 6.645, "b": 6.781, "c": 3.209}, "sites": [["In", "2a", 0, 0, 0], ["Mo", "2c", 0.5, 0, 0.5], ["O", "4h", 0.2156, 0, 0.5], ["O", "4i", 0, 0.3165, 0]], "relaxed_in": "r²SCAN+U (U = 2.7 eV on Mo)", "starting_structure": "a calculated one from the Alexandria database"}, "ground_state": {"method": "r²SCAN+U", "program": "dft", "energy_above_hull_meV_per_atom": 8, "magnetic_order": "ferromagnetic", "kind_of_order_is_decided_in_this_method": false}, "notes_on_the_results": {"notes": ["The lines' areas aren't calculated. The DFT code gives a magnet's only in a GGA, and in PBEsol without a U this one has no gap, or almost none.", "In its harmonic spectrum, by frozen waves, a mode at Γ or on the zone's boundary is too soft, beside the calculation's noise, to be sure of its frequency or that it's real.", "The remaining notes are on the crystal's structure and ground state.", "The magnetic order is undecided, since the lowest states are too close to rank with confidence.", "The gap depends on the order: in r²SCAN+U and on the same k-points, another state, with opposed spins and no net moment, has a gap that is 0.22 eV wider.", "A U works against bonds between atoms of Mo or W, and favours moments in their place. In this crystal, atoms of Mo or W have moments, and their polyhedra share edges or faces. Not all such neighbours really bond. But if these do, their moments, their couplings and the gap may be false, and a form with shorter bonds may be more stable. An oxide may also seem much more stable than it is: of 36 with such moments, the U lowered the energy above the hull in 28, and by over 100 meV per atom in 11."]}, "run_times": {"this_property": ["r²SCAN+U finite-difference Γ-point phonons with their ground state (6 atoms, 192 k-points, spin-polarised): 56 s on 16 vCPUs (AMD EPYC).", "PBEsol single point (6 atoms, 128 k-points, spin-polarised): 6 s on 4 vCPUs (AMD EPYC).", "Together these used 15 vCPU-minutes."]}}